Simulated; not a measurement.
{"formula": "Ba6Sr", "space_group": "R-3m", "property": "Bader charges", "method": {"name": "r²SCAN, with Bader's analysis of the density", "program": "our DFT code", "known_error": "In our tests on over 100 crystals, our DFT code's and VASP's mean charges of an element differed by 0.01 e in the median, and by about 0.3 e at most, in perchlorates, where our DFT code's match a calculation with all the electrons."}, "notes": ["Sites are numbered by element in the order of the structure's list, and are given only where an element's atoms differ by 0.05 e or more.", "A Bader charge is not an oxidation state: in a salt it's usually smaller, and in an alloy it also counts how the atoms share the space.", "Our own script averages the atoms' charges, and gives any maximum of the density on a bond between two like atoms of a non-metal or metalloid to those atoms."], "caution": "Some of these results are doubtful; see the notes after them.", "structure": {"cell": {"a": 7.122, "c": 30.893}, "sites": [["Ba", "6c", 0, 0, 0.1419], ["Ba", "6c", 0, 0, 0.2867], ["Ba", "6c", 0, 0, 0.4268], ["Sr", "3a", 0, 0, 0]], "relaxed_in": "r²SCAN", "starting_structure": "a calculated one from the Alexandria database"}, "values": {"mean_charges_e": null}, "ground_state": {"method": "r²SCAN", "program": "our DFT code", "energy_above_hull_meV_per_atom": 7, "magnetic_order": "antiferromagnetic"}, "notes_on_the_results": {"notes": ["A run for this analysis departs from the ground state's: a moment differs by 0.17 μB. So one of the two isn't converged, or they are in different states. For that reason its figures, which follow, don't count as the crystal's values.", "Bader charges, in e, as each element's mean: Ba +0.09 and Sr −0.55.", "Where an element's atoms differ, their charges by site are: Ba1 +0.07, Ba2 +0.18 and Ba3 +0.02.", "The atoms' regions have mean volumes, in Å³, of: Ba 63.0 and Sr 73.9.", "The remaining notes are on the crystal's structure and ground state.", "DFT often gives a metal weak moments that the real one lacks, so this one's may not be real.", "In its magnetic order, a distortion strains the crystal by up to 1.9% and shifts atoms by up to 0.06 Å, which is averaged out in the structure that is given."]}, "run_times": {"this_property": ["Our DFT code, r²SCAN single point with Bader charges, 2 runs (14 atoms, 108 k-points, spin-polarised): 3.8 to 5.5 min each on 16 vCPUs (AMD EPYC)."]}}